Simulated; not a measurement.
{"formula": "CaMgGa", "space_group": "Pnma", "property": "orbital make-up of the electronic states", "method": {"name": "r²SCAN, with Löwdin's projections of the states", "program": "our DFT code", "known_error": "In our tests on 61 crystals, our DFT code and VASP agreed within 0.05 eV on a centre and 1 point on a share nine times in ten, but another choice of orbitals often changes a share by 10 to 60% of itself, and typically moves a centre by 0.1 eV, or by 0.3 for an early metal's d and 0.7 for a metal's p."}, "notes": ["Our DFT code projects the states on free atoms' orbitals, made orthogonal by Löwdin's method, and our own script averages over energy, so counts and shares are approximate.", "A shell's centre is the mean energy of the middle 80% of its filled states, over all its element's atoms, and its marks are the means around their 10% and 90% points. Its count includes its share of the bonds, so a formally empty shell has one too.", "Energies are from the Fermi level, and states are counted down to −17 eV. A shell may have gaps between its marks, so its centre is a mean and needn't be a level. Weight in a distant band can pull a mark far out, and the centre too.", "Densities of states are of both spins, and are converged to about 5%, except beside narrow peaks and in dips. Those at the Fermi level are averaged over about 0.1 eV, so beside a steep edge they take in its tail.", "The rest of the states lies in shells that aren't named, such as most elements' outer s, or in no orbital, as between the atoms. Most metals' empty p shells aren't projected on, so their neighbours' counts and shares take in part of that weight.", "The empty d shell of Ca is projected on for the shares, and not for the counts.", "The d shell of Ca is wide enough to take in part of the neighbours' states, so its weight at the Fermi level can be too high."], "values": {"filled_shells": {"Ga 4s": {"electrons_per_atom": 1.6, "centre_eV": -5.96, "lower_mark_eV": -7.1, "upper_mark_eV": -2.6}, "Ga 4p": {"electrons_per_atom": 3.6, "centre_eV": -1.44, "lower_mark_eV": -3.2, "upper_mark_eV": -0.2}}, "states_at_the_fermi_level_per_eV_per_atom": 0.64, "mean_states_per_eV_per_atom_in_ranges_from_the_fermi_level": {"−1.5 to 0 eV": 0.59, "−0.3 to 0 eV": 0.68, "0 to 0.3 eV": 0.56, "0 to 1.5 eV": 0.38}, "shares_at_the_fermi_level_percent": {"Ga 4p": 62, "Ca 3d": 28, "Ga 4s": 1, "the rest": 9}, "states_at_the_fermi_level_per_eV_per_atom_of_its_element": {"Ca 3d": 0.54, "Ga 4s": 0.025, "Ga 4p": 1.2}}, "structure": {"cell": {"a": 7.55, "b": 4.564, "c": 8.485}, "sites": [["Ca", "4c", 0.0163, 0.25, 0.1831], ["Mg", "4c", 0.1499, 0.25, 0.5615], ["Ga", "4c", 0.2774, 0.25, 0.8822]], "relaxed_in": "r²SCAN", "starting_structure": "a calculated one from the Alexandria database"}, "ground_state": {"method": "r²SCAN", "program": "our DFT code", "energy_above_hull_meV_per_atom": 0, "magnetic_order": "none"}, "notes_on_the_results": {"notes": ["Within 1.5 eV of the Fermi level the density of states, per eV and atom and averaged over about 0.1 eV, is highest (0.74) at −0.35 eV. It stays above half of that from −1.63 to +0.42 eV, which reaches beyond those 1.5 eV. Within 1.5 eV of the Fermi level it is lowest (0.22) at +0.70 eV."]}, "run_times": {"this_property": ["Our DFT code, r²SCAN single point with density of states, 2 runs (12 atoms, 200 k-points, 1,080-point k-mesh for the density of states): 19 to 65 s each on 16 vCPUs.", "Of these, the runs added for the analysis of the shells (methods run: r²SCAN) used 5.1 vCPU-minutes.", "Of these, the runs added for the analysis of the Fermi level (methods run: r²SCAN) used 17 vCPU-minutes.", "A calculation may also rest on runs that weren't added for it."]}}